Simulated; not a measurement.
{"formula": "Pb3(SeO3)2I2", "space_group": "C2/c", "property": "band gap under pressure", "method": {"name": "r²SCAN, from cells of slightly less and more volume with the shape and atoms relaxed, at 0 K", "program": "dft", "known_error": "In our tests of r²SCAN on nine mostly stiff crystals without moments, the gap's dE/d ln V was on average 1.0 eV from the measured one and its dE/dP 7 meV per GPa, though a soft crystal's error per GPa can be many times that."}, "notes": ["The slopes leave out spin–orbit coupling, which can change them.", "The remaining notes are on the crystal's structure and ground state.", "The gap in r²SCAN is typically 20 to 30% too narrow, by our tests.", "With spin–orbit coupling a gap in r²SCAN is usually too narrow, so it needn't be nearer the real one than the gap without."], "caution": "The crystal's structure or ground state is in some doubt; see the notes after the results.", "structure": {"cell": {"a": 13.522, "b": 5.794, "c": 14.618, "beta": 93.76}, "sites": [["Pb", "4e", 0, 0.0772, 0.25], ["Pb", "8f", 0.2056, 0.4758, 0.8455], ["Se", "8f", 0.1018, 0.491, 0.6313], ["I", "8f", 0.1403, 0.0109, 0.946], ["O", "8f", 0.0171, 0.4515, 0.3501], ["O", "8f", 0.1368, 0.2683, 0.7043], ["O", "8f", 0.1555, 0.2853, 0.1978]], "relaxed_in": "r²SCAN", "starting_structure": "a calculated one from the Materials Project"}, "values": {"gap_slope_with_pressure_meV_per_GPa": -125, "gap_slope_with_log_volume_eV": 2.24, "least_direct_gap_slope_with_log_volume_eV": 1.91, "hydrostatic_bulk_modulus_GPa": 17.9}, "ground_state": {"method": "r²SCAN", "program": "dft", "energy_above_hull_meV_per_atom": 0, "band_gap_eV": 3.16, "band_gap_with_spin_orbit_eV": 2.65, "magnetic_order": "none"}, "notes_on_the_results": {"notes": ["With 2% less and more volume (steps of 0.02 in ln V), and the shape and atoms relaxed, the pressure changes by +0.40 and −0.31 GPa, which is a bulk modulus of 17.9 GPa. Each 1% of volume changes a by 0.04%, b by 0.27% and c by 0.71%, and the angles too.", "The r²SCAN gap changes by −44 meV when squeezed and by +45 meV when stretched, so dE/d ln V is 2.24 eV and dE/dP is −125.0 meV per GPa.", "The least direct gap changes by −39 meV when squeezed and by +38 meV when stretched, so its dE/d ln V is 1.91 eV and its dE/dP is −106.8 meV per GPa.", "The remaining notes are on the crystal's structure and ground state.", "The ground state's band edges weren't searched for again with spin–orbit coupling, so its gap with that may be too wide."]}, "run_times": {"this_property": ["r²SCAN relaxation in a fixed cell, 9 runs (26 atoms, 80 k-points): from 18 s (1 step) to 2.2 min (6 steps) on 16 vCPUs, summing to 8.3 min.", "r²SCAN single point with band energies, 3 runs (26 atoms, 16 k-points, bands at 31 k-points): 15 to 16 s each on 16 vCPUs (AMD EPYC), summing to 46 s.", "Together these used 2.4 vCPU-hours."]}}